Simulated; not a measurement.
{"formula": "C8H22I6N2Pb", "space_group": "P2_1/c", "property": "point defect", "of": {"defect": "H vacancy", "site_is_one_of": [["H", "4e", 0.126, 0.5421, 0.98], ["H", "4e", 0.1564, 0.0114, 0.3102], ["H", "4e", 0.1785, 0.1348, 0.4529], ["H", "4e", 0.2493, 0.6309, 0.1762], ["H", "4e", 0.2505, 0.7007, 0.9132], ["H", "4e", 0.2856, 0.0707, 0.6421], ["H", "4e", 0.3054, 0.514, 0.8723], ["H", "4e", 0.3854, 0.6877, 0.3558], ["H", "4e", 0.3944, 0.7401, 0.0902], ["H", "4e", 0.4035, 0.0266, 0.8303], ["H", "4e", 0.4269, 0.5349, 0.0569]]}, "method": {"name": "r²SCAN+rVV10 supercell at one k-point, searched from several starting structures in PBEsol, corrected for its size, and set against HSE06's band edges", "program": "VASP 6.6.1, with our DFT code for the band edges and the permittivity, and pydefect 0.10.1 for the correction"}, "notes": ["Only the nearest neighbours are listed, so longer bonds may be left out.", "The remaining notes are on the crystal's structure and ground state.", "Without spin–orbit coupling, the gap in r²SCAN+rVV10 of a halide of Tl or Pb is typically about 10% too narrow.", "With spin–orbit coupling a gap in r²SCAN+rVV10 is usually too narrow, so it needn't be nearer the real one than the gap without."], "caution": "Some of these results are doubtful; see the notes after them.", "structure": {"cell": {"a": 15.336, "b": 8.115, "c": 9.062, "beta": 92.04}, "sites": [["N", "4e", 0.1743, 0.0124, 0.4208], ["H", "4e", 0.126, 0.5421, 0.98], ["H", "4e", 0.1564, 0.0114, 0.3102], ["H", "4e", 0.1785, 0.1348, 0.4529], ["H", "4e", 0.2493, 0.6309, 0.1762], ["H", "4e", 0.2505, 0.7007, 0.9132], ["H", "4e", 0.2856, 0.0707, 0.6421], ["H", "4e", 0.3054, 0.514, 0.8723], ["H", "4e", 0.3854, 0.6877, 0.3558], ["H", "4e", 0.3944, 0.7401, 0.0902], ["H", "4e", 0.4035, 0.0266, 0.8303], ["H", "4e", 0.4269, 0.5349, 0.0569], ["Pb", "2a", 0, 0, 0], ["C", "4e", 0.2599, 0.5723, 0.9462], ["C", "4e", 0.2912, 0.5578, 0.1062], ["C", "4e", 0.3864, 0.6123, 0.1259], ["C", "4e", 0.4151, 0.5958, 0.2863], ["I", "4e", 0.039, 0.6777, 0.193], ["I", "4e", 0.2062, 0.0672, 0.0323], ["I", "4e", 0.4459, 0.1302, 0.1754]], "relaxed_in": "r²SCAN+rVV10", "starting_structure": "a measured one from the Crystallography Open Database"}, "values": {"stable_charges": null, "transition_levels": null, "formation_energy_with_fermi_level_at_valence_band_top_eV": null, "formation_energy_with_fermi_level_in_mid_gap_eV": null}, "ground_state": {"method": "r²SCAN+rVV10", "program": "our DFT code", "energy_above_hull_meV_per_atom": 59, "magnetic_order": "none"}, "notes_on_the_results": {"notes": ["Charges from +3 to −1 were calculated, in a supercell of 156 atoms whose images lie 12.2 Å apart. There, at one mean-value k-point, away from Γ, VASP relaxed ten defect structures with PBEsol, and then, with r²SCAN+rVV10, the best at each charge that the defect held. A relaxation stops, often at its first step in the second functional, once it is predicted to gain under 4 meV more in the first or 8 meV in the second, and that gain is counted. One that runs out of steps may have up to 50 meV left. The size correction (after Kumagai and Oba) uses a static permittivity of 5.8 to 9.1 by axis. Of the eleven sites that H has, only three were calculated.", "The band edges are HSE06's, by our DFT code, 2.8 eV apart. Aligned by the mean electrostatic potential, HSE06's valence-band top lies 0.19 eV below r²SCAN+rVV10's, and its conduction-band bottom 0.13 eV above r²SCAN+rVV10's, whose gap is 2.48 eV with the supercell's settings. These values leave out spin–orbit coupling, which narrows the ground state's gap by 0.72 eV. Unless it is said below, a deep level stays put while those edges move, so its depth changes by that edge's shift.", "The defect's levels aren't settled, since at a charge of −1 a run didn't finish or didn't settle.", "The study goes on without counting those runs of the defect, so none of the numbers below is settled. That leaves no calculated state at a charge of −1, though one there may be stable. It may lie far lower, so any formation energy below may be far too high, and any charge beyond those that were calculated is a guess. As the Fermi level rises through the gap, the defect's charge goes from +1 to 0. (+1/0) lies 0.31 eV above the valence-band top and 2.48 eV below the conduction-band bottom. A missing state could only deepen the donor level.", "At a charge of +1, one H atom nearby moves 1.3 Å, and then has 1 C at 1.10 Å, while 5 other H atoms move 0.8 to 1.3 Å, and one C and one I have formed a bond of 2.32 Å. At a charge of 0, with one unpaired electron and 79% of the atoms' spin on one C, its nearest C (at first 1.09 Å away) moves about 0.25 Å outwards.", "Formation energy, not settled: 1.71 eV with the Fermi level in mid-gap (1.40 eV at the valence-band top and 1.71 eV at the conduction-band bottom), with a chemical potential, counted from the element at 0 K, of −0.32 eV for H, in equilibrium with elemental C, solid CH₄ from the Materials Project, solid NH₄I₃ from the Materials Project and solid NH₄I from the Materials Project. By these energies the crystal can't form from H₂, I₂ and N₂ at 1000 K and 1 bar (−0.71 eV for H, −1.06 eV for I and −1.03 eV for N), so, of the growths that its competing phases allow, the one that needs the least of those gases is taken, whether or not it is the best. These energies put the crystal 59 meV per atom above its competing phases of other formulas, so it is taken as level with them, which narrows the chemical potentials' range or fixes them.", "At a charge of +1 the defect can capture an electron from the conduction-band bottom, which frees 2.48 eV. Its luminescence isn't settled, since its levels aren't, so these numbers are only for information. The atoms then move, by 16.2 amu^½ Å in mass-weighted distance, and give 1.86 eV to phonons, so the emission peaks at 0.63 eV. Of that relaxation, 0.19 eV is the correction for the cell's size, mostly for the ions' polarisation beyond it. The motion and its forces are only those within the cell. By the forces that set off that motion, the phonons' mean energy is 29 meV, and so the Huang–Rhys factor is 63. That makes the band 0.55 eV wide at half its height in the cold, and 0.77 eV at 300 K. The two states' parabolas cross 0.05 eV up, which is the classical barrier to capture without light. Any error in HSE06's gap passes into these energies.", "At a charge of −1 at least one starting structure didn't settle, or rearranged the whole cell, and is left out. It didn't settle on every site, so a lower one may have been missed.", "The remaining notes are on the crystal's structure and ground state.", "The ground state's band edges weren't searched for again with spin–orbit coupling, so its gap with that may be too wide."], "on_the_method": {"known_error": "This sort of defect wasn't checked systematically, but donors' levels deeper than 0.1 eV were 0.4 eV from measured ones on average, and anion vacancies' 0.6 eV; formation energies were 0.5 eV off for Schottky and Frenkel pairs, nearly all in halides, and a like calculation of neutral oxygen vacancies was 0.8 eV off."}}, "run_times": {"this_property": ["Our DFT code, r²SCAN single point, 2 runs (78 atoms): 15 s (8 k-points) and 20 s (36 k-points) on 16 vCPUs (AMD EPYC).", "Our DFT code, r²SCAN single point with band energies, 3 runs (78 atoms): from 13 s (8 k-points, bands at 7 k-points) to 25 s (18 k-points, bands at 4 k-points) on 16 vCPUs, summing to 63 s.", "Our DFT code, HSE06 single point with band energies (78 atoms, 4 k-points, bands at 1 k-point): 3.1 min on 32 vCPUs (Intel Xeon).", "Our DFT code, r²SCAN DFPT Γ-point phonons, permittivity and Born charges with their ground state (78 atoms, 18 k-points, further k-points of its own for the field's response): 18 min on 16 vCPUs (Intel Xeon).", "pydefect, finite-size charge corrections, 8 runs: 2 to 3 s each on 4 vCPUs, summing to 20 s.", "Its runs, timed or not, include those on the perfect crystal, and any on an element, but not those behind its hull of competing phases."]}}